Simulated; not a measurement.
{"formula": "Fe2SiO4", "space_group": "Pnma", "property": "band gap and magnetic moments under pressure", "method": {"name": "r²SCAN+U (U = 2.5 eV on Fe), from cells of slightly less and more volume with the shape and atoms relaxed, at 0 K", "program": "dft", "known_error": "In our tests of r²SCAN on nine mostly stiff crystals without moments, the gap's dE/d ln V was on average 1.0 eV from the measured one and its dE/dP 7 meV per GPa, though a soft crystal's error per GPa can be many times that, and those tests say nothing of a magnet's slopes."}, "notes": ["The remaining notes are on the crystal's structure and ground state.", "In our tests on oxides, the gap in r²SCAN with a U missed measured ones by 0.5 eV on average, and was about as often too wide as too narrow.", "r²SCAN+U can choose the wrong magnetic order, or give one to a crystal that really has none."], "caution": "Some of these results are doubtful; see the notes after them.", "structure": {"cell": {"a": 10.501, "b": 6.102, "c": 4.833}, "sites": [["Fe", "4a", 0, 0, 0], ["Fe", "4c", 0.22, 0.25, 0.4846], ["Si", "4c", 0.4024, 0.25, 0.9306], ["O", "4c", 0.0461, 0.25, 0.709], ["O", "4c", 0.4087, 0.25, 0.2671], ["O", "8d", 0.1664, 0.5365, 0.291]], "relaxed_in": "r²SCAN+U (U = 2.5 eV on Fe)", "starting_structure": "a measured one from the Crystallography Open Database"}, "values": {"gap_slope_with_pressure_meV_per_GPa": null, "gap_slope_with_log_volume_eV": null, "least_direct_gap_slope_with_log_volume_eV": null, "log_moment_slope_with_log_volume": 0.06, "hydrostatic_bulk_modulus_GPa": 136}, "measured": ["Measured: bulk modulus 136.7 GPa (300 K, isothermal, isotropic average).", "Measured: bulk modulus 138 GPa.", "Measured: bulk modulus 132 GPa (fayalite (olivine), single crystal, 300 K, isothermal, K' fixed at 4, to 14.0 GPa, natural crystal with minor Mn and Mg, high-pressure X-ray diffraction)."], "ground_state": {"method": "r²SCAN+U", "program": "dft", "energy_above_hull_meV_per_atom": 0, "band_gap_eV": 2.49, "magnetic_order": "antiferromagnetic"}, "notes_on_the_results": {"notes": ["With 2% less and more volume (steps of 0.02 in ln V), and the shape and atoms relaxed, in the same magnetic order, the pressure changes by +2.85 and −2.60 GPa, which is a bulk modulus of 136 GPa. Each 1% of volume changes a by 0.52%, b by 0.25% and c by 0.22%.", "The r²SCAN+U gap changes by −43 meV when squeezed and by +28 meV when stretched. Those make no single slope. The squeezed side alone gives a dE/d ln V of 2.13 eV and the stretched side 1.40, and neither counts as a result.", "The least direct gap changes by −43 meV when squeezed and by +27 meV when stretched. Those make no single slope. The squeezed side alone gives a dE/d ln V of 2.13 eV and the stretched side 1.37, and neither counts as a result.", "The integral of the spin density's size, which is 1.12 μB per atom, changes by −0.12% when squeezed and by +0.11% when stretched, so d ln m/d ln V is 0.06.", "The remaining notes are on the crystal's structure and ground state.", "The lowest calculated mixture of competing phases rests on the fitted energy of Fe, with which that metal's compounds are usually off by 0.1 eV for each of its atoms, and seldom by over 0.3. Alloys and other metal-rich compounds of Fe are left out in r²SCAN+U, and one of them might lower the mixture."]}, "run_times": {"this_property": ["r²SCAN+U relaxation in a fixed cell, 6 runs (28 atoms, 120 k-points, spin-polarised): from 52 s (2 steps) to 1.9 min (5 steps) on 16 vCPUs (AMD EPYC), summing to 8.6 min.", "r²SCAN+U single point with band energies, 3 runs (28 atoms, 120 k-points, spin-polarised): from 43 s (bands at 61 k-points) to 49 s (bands at 46 k-points) on 16 vCPUs (AMD EPYC), summing to 2.2 min.", "Together these used 2.9 vCPU-hours."]}}